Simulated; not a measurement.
{"title": "SiCl₂ leaving (*Ge)₂SiCl₂, on Si₀.₅Ge₀.₅(100)-(2×1), with one Cl on each dimer atom (after 1 Cl₂), at site 4", "sort": "desorption of a product", "process": "chemical etching, by neutral molecules or atoms in a vacuum, with no ions, light or solvent", "equation": "(*Ge)₂SiCl₂ → the surface without it + SiCl₂(g)", "notation": "A star marks an atom that is bound to the rest of the solid, a dot a dangling bond, and (g) one molecule or atom in the gas.", "surface": "Si₀.₅Ge₀.₅(100)-(2×1), with one Cl on each dimer atom. The surface had already been through (*Ge)₂(*GeCl)SiCl + Cl₂(g) → (*Ge)₂SiCl₂ + *GeCl₂. Each earlier step gave the lowest such product that a search found, whatever its barrier.", "series": [{"series": "A surface atom desorbs with its end groups (the atom's end groups: Cl₂; the atom's bonds to the solid: 2; the earlier steps: 1 × Cl₂; what leaves with it: Cl₂)", "what_changes": "the surface and its site", "here": "Si₀.₅Ge₀.₅(100)-(2×1), with one Cl on each dimer atom; site 4; (*Ge)₂SiCl₂"}, {"series": "A surface atom desorbs with its end groups (the surface: Si₀.₅Ge₀.₅(100)-(2×1), with one X on each dimer atom; the site: atom 53, (*Ge)₂SiX₂; the atom's end groups: X₂; the atom's bonds to the solid: 2; the earlier steps: 1 × X₂; what leaves with it: X₂)", "what_changes": "the halogen X", "here": "Cl"}], "method": {"slab": "The slab was cut from the bulk crystal, with 7 atomic layers and an H-capped back. The lowest 2 layers and their H are held. For this record DFT relaxed all but the 32 held atoms of the slab's 82 (Ge₂₈Si₂₈H₁₆Cl₁₀), in a periodic cell of 11.07 by 11.07 Å at 90° (1.22 nm²) that is 25 Å high. The cell's sides and the held atoms' places were set beforehand, with our DFT code, another plane-wave PAW code.", "dft": "Plane-wave PAW DFT in VASP 6.6.1, with a cutoff of 500 eV, a 2×2 mesh of k-points shifted from Γ by 0.5 and 0.5 of a step, Gaussian smearing of 0.01 eV and a dipole correction. Each gas is one molecule in a box, at the same cutoff. The PAW datasets are VASP's Cl_h, Ge_GW, Ge_d, H_GW and Si, whose projectors are applied in real space on slabs. Of an element's two, the one with the d shell as valence is for its atoms in the bonds that the search named, those that leave, those bound to N, O or F before the step, and a gas's. Structures were converged on r²SCAN+rVV10's own forces, to 0.03 eV/Å unless a doubt says otherwise, by our optimiser, in which a learned potential only chooses the next point. Each energy is then a single point from a fresh start, with its total moment held at a whole number. Where a closed shell on a slab had orbitals that polarise easily, or a narrow gap, a start with opposed moments was tried too, and a triplet if that won, if the gap was narrow or, in r²SCAN+rVV10, if one atom had filled and empty levels close together. A molecule with a small gap was tried at other total moments. Other methods began from r²SCAN+rVV10's moments, and on a slab kept an open shell's total. The lowest state is given, and that search can miss a lower one. The values in HSE06-D3(BJ), rev-vdW-DF2 and RPBE are such single points on r²SCAN+rVV10's structures, and not those methods' own minima or saddles. RPBE has no dispersion term, so can put a state that dispersion binds, as it does a large adsorbed molecule, far too high. Short launches in RPBE start each run, seed its spins, and print the charges of r²SCAN+rVV10's orbitals, which they then hold still. Their energies and forces, of which VASP can warn, aren't used. HSE06's exact exchange is on VASP's coarser grid (PRECFOCK = Fast), which by an estimate puts about 1% of such cases off by 0.02 to 0.05 eV, or over 10% of a small value.", "search": "Paths were searched with the potential PET-MAD (PET-MAD-S 1.6, learned from r²SCAN without spin), with D3(BJ) added. From 2 choices of reacting atoms it relaxed 289 poses with the bonds half made, tried to climb from 15 of them to saddles, and drove the bonds from 78 other starts, and found 3 paths, repeats included. The choices were of these sorts: directly; with its two neighbours drawn together. 2 of the lowest paths were then tried in DFT. A path, or another reaction altogether, may exist. Beside those counts, a second search from 25 new starts, with another learned potential, offered DFT one further path. The lowest product was also sought by a second search, from new starts.", "zero_point_terms": "They are harmonic, from the vibrations of 11 atoms at and around the reacting bonds, with all the others held. DFT's are from central differences of 0.03 Å, which soften the turning of an X–H, so that a free H₂'s or HF's reads up to about 200i cm⁻¹. "}, "known_errors": ["Against seven measured activation energies of eliminations from silanes, halodisilanes and germanes in the gas, r²SCAN+rVV10 with zero-point terms was off by 0.18 eV on average (8%), and missed our mark on the changes between like reactions (0.28 eV off, or about 100% of their mean size). On those molecules ωB97M-V (7%) and CCSD(T) (5%) met our marks. Taking SiF₂, SiCl₂, GeCl₂ or GeBr₂ out of a whole dimer on a perfect (100) terrace needed about twice the energy that their measured desorption temperatures imply (2.1 eV or 93% more, for an assumed prefactor of 10¹⁴ per second), which missed our mark, so a real face probably loses them by another route. These checks, and any counts of repeated searches, are from calculations in our DFT code, another code. The quickest 26 of 28 steps that were searched afresh in both codes had the same sort of outcome, though in one a search found only a part of the path. Their r²SCAN+rVV10 barriers and other energies differed by a mean 0.018 eV (under 2%), and by at most 0.05 eV but for two reaction energies (0.13 and 0.28 eV), whose searches probably found different products. The other 2 weren't compared.", "In a random 44 steps with a whole barrier, a harder search from another seed moved that by a mean 0.04 eV (3%), and lowered no highest saddle by over 0.05 eV, but in two it found only a barrier 0.3 or 0.5 eV (5 or 48%) higher. Of eight with a partial or stray path, it lowered one by 1.05 eV (75% of those barriers' mean). Of 11 with no barrier, it gave a saddle in one. ", "Energies are electronic ones, extrapolated to no smearing, with no zero-point, thermal or entropy terms and no spin–orbit coupling. They hold for this slab and coverage, and the slab's size wasn't varied for this case.", "A surface that earlier steps prepared may not be in its lowest form. "], "doubts": ["The alloy is one random arrangement, with each layer half Ge and every dimer Si–Ge, whereas Ge gathers at a real face.", "Some of these results are doubtful; see the notes after them."], "reacting_bonds": {"mechanism_searched": "The reacting Si atom and its Cl₂ are drawn away from every atom that holds them.", "where_the_product's_search_began": "directly", "bonds_to_break": ["Si53–Ge45", "Si53–Ge46"]}, "outcome": "No path for this step was found, so the barrier is unknown. The search ended thus: “What was to leave only moved into another bond.” The product is the lowest that a separate search with the potential found, relaxed by DFT.", "values": [{"quantity": "barrier", "definition": "No path was found.", "eV": null}, {"quantity": "reaction energy", "definition": "The energy of the products apart less that of the surface before the step. It's negative where the step releases energy. The surface after is the lowest of 2 relaxed forms.", "eV": {"r²SCAN+rVV10": 1.46, "HSE06-D3(BJ)": 1.7, "rev-vdW-DF2": 0.99, "RPBE": -0.63}, "agreement": "The slab's 3 methods with dispersion agree on the sign, and span 0.71 eV, or 49% of r²SCAN+rVV10's value. RPBE, without dispersion, has the opposite sign to r²SCAN+rVV10.", "zero_point_term_to_add_eV": {"r²SCAN+rVV10": -0.09}}], "states": {"about": "All of these are r²SCAN+rVV10's, unless a key names another method. An atom's number is its place in the cell, and a bonded neighbour is any atom within about 1.3 times the sum of the covalent radii, which at a saddle can be a mere contact. Energies count from the surface before the step, with any arriving gas far away. A slab's gap and edges are those of the whole thin slab at its k-points, surface states and underside included, so they aren't the material's own. Those points omit Γ, so they can overstate even the slab's gap, and serve only to compare states. Where a molecule has no bound empty level, its LUMO is a state of its box. The dipole is the whole cell's, and is positive where its positive end is on top. Bader's charges are left out where their basins were doubtful, and on a slab with covalent bonds between like atoms, where their signs can mislead. Hirshfeld's are on another scale, and are usually several times smaller. ", "in_order": [{"state": "the surface before the step", "is": "a minimum", "energy_eV": 0.0, "lengths_Å": {"Si53–Ge45": 2.37, "Si53–Ge46": 2.43}, "bonded_neighbours_Å": {"Ge45": "Si53 2.37, Si40 2.39, Si37 2.42, Ge52 2.47", "Ge46": "Ge38 2.43, Ge54 2.46, Ge33 2.51, Si53 2.43", "Si53": "Cl77 2.03, Cl81 2.09, Ge45 2.37, Ge46 2.43"}, "hirshfeld_charges_e": {"Ge45": -0.02, "Ge46": -0.01, "Si53": 0.18}, "gap_eV": {"r²SCAN+rVV10": 1.47, "HSE06-D3(BJ)": 1.89}, "band_edges_from_the_vacuum_eV": {"r²SCAN+rVV10": {"highest_filled": -6.28, "lowest_empty": -4.81}, "HSE06-D3(BJ)": {"highest_filled": -6.58, "lowest_empty": -4.69}}, "dipole_e_Å": -0.89}, {"state": "the surface after the step", "is": "a minimum", "bonded_neighbours_Å": {"Ge45": "Si37 2.43, Si40 2.45, Ge52 2.58, Ge46 2.97", "Ge46": "Ge38 2.46, Ge33 2.46, Ge54 2.60, Ge45 2.97"}, "hirshfeld_charges_e": {"Ge45": 0.03, "Ge46": 0.03}, "gap_eV": {"r²SCAN+rVV10": 0.76, "HSE06-D3(BJ)": 1.11}, "band_edges_from_the_vacuum_eV": {"r²SCAN+rVV10": {"highest_filled": -6.44, "lowest_empty": -5.69}, "HSE06-D3(BJ)": {"highest_filled": -6.71, "lowest_empty": -5.6}}, "dipole_e_Å": -0.91, "other_bonds_since_the_reactants": "Ge45–Ge46 formed"}, {"state": "the leaving gas", "is": "a molecule of SiCl₂", "bonded_neighbours_Å": {"Si53": "Cl81 2.08, Cl77 2.08"}, "hirshfeld_charges_e": {"Si53": 0.26}, "homo_lumo_gap_eV": {"r²SCAN+rVV10": 3.3, "HSE06-D3(BJ)": 4.11}}]}, "structures": {"about": "Positions in Å of the reacting groups and the atoms that hold them, with the vacuum along +z. The minima and saddles are r²SCAN+rVV10's. The slab is periodic in its plane, so two bonded atoms may be printed a cell apart.", "the surface before the step": "Ge33 13.73 5.54 12.68; Si37 8.36 5.50 12.42; Ge38 10.98 8.35 12.42; Si40 11.14 2.70 12.47; Ge45 9.69 4.03 13.81; Ge46 12.19 7.00 14.04; Ge52 7.76 3.20 15.11; Si53 10.84 5.44 15.33; Ge54 13.24 8.92 15.15; Cl77 12.36 4.72 16.47; Cl81 9.28 5.53 16.72", "the surface after the step": "Ge33 13.77 5.48 12.58; Si37 8.36 5.58 12.39; Ge38 11.02 8.24 12.38; Si40 11.11 2.79 12.55; Ge45 9.96 4.51 13.87; Ge46 12.05 6.62 13.91; Ge52 7.97 3.50 15.16; Ge54 13.13 8.66 15.11"}, "notes_on_the_results": {"doubts": ["The layer is crowded, with a Cl of the reacting atom 2.97 Å from another atom's, and the energies include that strain or its relief."]}, "run_times": ["search for the lowest product with the learned potential PET-MAD and D3(BJ), 2 runs (82 atoms): 131 to 144 s each on 16 vCPUs (AMD EPYC, Intel Xeon).", "r²SCAN+rVV10 relaxation in VASP, with the learned potential PET-MAD choosing the steps, 3 runs (80 to 82 atoms): 607 to 644 s each on 16 vCPUs (AMD EPYC).", "r²SCAN+rVV10 single point in VASP, after a rough start in RPBE, 8 runs (79 to 82 atoms): 342 to 3,192 s each on 32 vCPUs (AMD EPYC, Intel Xeon).", "r²SCAN+rVV10 relaxation of a molecule in VASP, with the learned potential PET-MAD choosing the steps, 2 runs (2 to 3 atoms): 92 to 105 s each on 8 vCPUs (AMD EPYC).", "r²SCAN+rVV10 single point of a molecule in VASP, after a rough start in RPBE, 2 runs (2 to 3 atoms): 130 to 222 s each on 8 vCPUs (AMD EPYC).", "relaxations with the learned potential PET-MAD and D3(BJ) (82 atoms): 147 s on 8 vCPUs (AMD EPYC).", "search for the step's paths with the learned potential PET-MAD and D3(BJ), 2 runs (82 atoms): 3,136 to 7,905 s each on 16 vCPUs (AMD EPYC).", "starts for a second search with the learned potential PET-MAD and D3(BJ), 2 runs (82 atoms): 216 to 300 s each on 8 vCPUs (AMD EPYC).", "searches for saddles and their ends with a learned potential, and not DFT, 2 runs (82 atoms): 35 to 40 s each on one shared H100.", "single points on a second search's paths with the learned potential PET-MAD and D3(BJ), 2 runs (82 atoms): 26 to 32 s each on 4 vCPUs (AMD EPYC).", "r²SCAN+rVV10 relaxation in VASP, with the learned potential PET-MAD choosing the steps, 4 runs (79 to 82 atoms): 345 to 1,092 s each on 32 vCPUs (AMD EPYC, Intel Xeon).", "r²SCAN+rVV10 search for saddles and their ends in VASP, with the learned potential PET-MAD choosing the steps, 2 runs (82 atoms): 11,561 to 17,779 s each on 32 vCPUs (AMD EPYC).", "first guesses at the step's saddles with the learned potential PET-MAD and D3(BJ) (82 atoms): 309 s on 16 vCPUs (AMD EPYC).", "relaxations with a learned potential, and not DFT (79 atoms): 5 s on one shared H100.", "checks of the proposed structures with the learned potential PET-MAD and D3(BJ) (82 atoms): 23 s on 8 vCPUs (AMD EPYC).", "rev-vdW-DF2 single point of a molecule in VASP, after a rough start in RPBE (3 atoms): 106 s on 8 vCPUs (AMD EPYC).", "RPBE single point of a molecule in VASP, after a rough start in RPBE (3 atoms): 57 s on 8 vCPUs (AMD EPYC).", "HSE06-D3(BJ) single point of a molecule in VASP, after a rough start in RPBE (3 atoms): 31 s on 8 vCPUs (AMD EPYC).", "rev-vdW-DF2 single point in VASP, after a rough start in RPBE, 2 runs (79 to 82 atoms): 380 to 532 s each on 16 vCPUs (AMD EPYC).", "RPBE single point in VASP, after a rough start in RPBE, 2 runs (79 to 82 atoms): 227 to 505 s each on 16 vCPUs (AMD EPYC, Intel Xeon).", "HSE06-D3(BJ) single point in VASP, after a rough start in RPBE, 2 runs (79 to 82 atoms): 712 to 5,344 s each on 32 vCPUs (Intel Xeon).", "r²SCAN+rVV10 force constants by finite differences in VASP, 2 runs (79 to 82 atoms): 4,316 to 7,059 s each on 32 vCPUs (AMD EPYC).", "r²SCAN+rVV10 force constants by finite differences in VASP (3 atoms): 501 s on 8 vCPUs (AMD EPYC)."]}